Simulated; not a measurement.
{"material": "amorphous Sb₂₄Te₇₆", "family": "chalcogenide glasses", "design": {"Ge": 0, "As": 0, "Sb": 24, "Si": 0, "Ga": 0, "chalcogens": {"Te": 100}}, "nominal_atomic_percent": {"Sb": 24, "Te": 76.0}, "method": "One small cell of this glass, which a learned potential quenched from the melt. r²SCAN-D3 in the DFT code relaxed the atoms without spin, in a cell whose volume the potential had set, and HSE06 was run on the result. A gap lies between a cell's highest filled and lowest empty levels at Γ. The gap without tail states leaves about four orbitals per hundred atoms out of each band. The formation energy is from the elements' crystals, with no correction. The quench is many orders of magnitude faster than any real melt's, and the glass has no hydrogen or pores, so a deposited film may be denser or lighter. This composition may crystallise or unmix when it is really melted. In tests r²SCAN-D3 lowered the potential's resting cells by 20 to 75 meV/atom, so the potential's structures are approximate. No glass with Sb and without Ge was compared with measurements. In such selenides this potential has given Sb four Se at 2.72 Å, where measured Ge–Ga–Sb–Se glasses have three at 2.58 Å, so this network may be its artefact.", "check_against_measurements": "None of these values has been checked against measurements.", "atoms_in_the_cell": {"Sb": 18, "Te": 59}, "shows_crystalline_order": false, "formation_energy_ev_per_atom": 0.017, "r2scan_gap_ev": 0.227, "r2scan_gap_without_tail_states_ev": 0.881, "hse06_gap_ev": 0.334, "hse06_gap_without_tail_states_ev": 1.157, "relaxation": {"converged": true, "steps": 31, "energy_change_ev": -4.385, "largest_force_left_ev_per_angstrom": 0.044}, "structure_from_the_learned_potential": {"cubic_cell_side_angstrom": 13.856, "positions_angstrom": {"Sb": [[12.68, 1.402, 12.866], [6.918, 7.115, 7.806], [11.203, 1.884, 3.901], [5.173, 10.181, 5.611], [4.176, 4.887, 2.529], [9.383, 9.822, 1.165], [9.365, 10.173, 6.338], [0.662, 12.546, 2.357], [8.383, 4.827, 4.967], [5.252, 2.446, 6.571], [1.174, 2.171, 5.203], [11.079, 6.592, 1.671], [2.288, 5.367, 12.818], [12.959, 11.142, 9.188], [9.292, 2.601, 8.252], [3.116, 1.307, 13.754], [1.943, 7.172, 8.198], [3.931, 11.874, 11.67]], "Te": [[12.248, 2.078, 10.012], [8.288, 7.054, 1.647], [11.306, 9.003, 3.174], [4.727, 8.025, 1.844], [7.459, 4.039, 2.198], [6.515, 1.365, 2.334], [13.814, 5.143, 7.79], [2.871, 11.814, 8.95], [3.509, 12.44, 2.943], [5.81, 11.659, 0.613], [4.761, 0.749, 11.545], [4.8, 9.165, 8.233], [7.212, 12.364, 6.123], [0.816, 8.309, 10.555], [11.202, 8.179, 12.763], [11.472, 8.327, 9.436], [11.61, 11.926, 11.599], [2.637, 2.219, 7.709], [7.729, 11.129, 12.461], [13.848, 1.498, 2.215], [0.933, 9.058, 3.18], [13.505, 12.455, 5.09], [5.253, 5.194, 5.984], [11.189, 4.942, 4.133], [11.16, 3.697, 13.653], [13.401, 10.221, 13.144], [7.501, 11.216, 2.849], [9.198, 0.445, 1.402], [1.302, 2.735, 12.109], [6.759, 8.395, 12.107], [9.571, 5.39, 7.738], [0.473, 9.439, 6.629], [11.839, 8.165, 6.548], [10.9, 12.655, 4.001], [11.399, 12.31, 1.077], [2.997, 12.199, 5.695], [6.064, 5.639, 10.483], [3.873, 2.14, 3.596], [8.936, 6.573, 11.755], [1.42, 5.056, 1.805], [11.103, 12.59, 7.472], [3.465, 8.589, 11.669], [4.784, 4.332, 13.64], [1.021, 4.985, 4.91], [3.39, 5.008, 9.779], [3.294, 8.039, 4.362], [8.508, 0.483, 12.539], [2.28, 8.834, 0.579], [8.708, 9.359, 8.989], [12.335, 2.151, 6.477], [8.861, 3.339, 12.129], [12.5, 4.85, 10.309], [0.728, 13.57, 9.203], [6.601, 13.163, 8.719], [7.6, 8.149, 5.115], [6.582, 2.908, 9.241], [1.601, 12.726, 13.079], [9.33, 13.242, 9.637], [8.468, 1.975, 5.54]]}}, "structure_relaxed_by_dft": {"cubic_cell_side_angstrom": 13.856, "positions_angstrom": {"Sb": [[12.274, 1.322, 13.044], [6.971, 7.06, 7.479], [11.366, 1.69, 3.767], [5.453, 9.988, 5.351], [4.675, 4.867, 2.487], [9.076, 9.204, 0.651], [9.238, 10.584, 6.391], [0.205, 12.325, 2.881], [8.662, 4.727, 4.754], [5.292, 2.44, 6.087], [1.305, 2.222, 5.234], [11.671, 6.44, 1.965], [2.513, 5.205, 12.613], [12.948, 11.523, 9.634], [9.181, 2.926, 8.575], [3.475, 1.291, 13.728], [1.757, 7.257, 8.218], [3.824, 11.415, 11.615]], "Te": [[12.243, 2.01, 10.132], [8.856, 6.555, 1.743], [11.435, 8.932, 3.433], [4.995, 7.73, 1.888], [7.745, 3.597, 2.103], [6.665, 1.043, 2.51], [13.514, 5.397, 7.846], [2.762, 11.751, 8.947], [3.053, 12.165, 2.428], [5.639, 11.177, 0.509], [4.595, 0.643, 11.196], [5.072, 9.314, 8.159], [7.02, 12.708, 5.6], [0.761, 8.262, 10.68], [11.234, 8.332, 12.833], [11.124, 8.79, 9.51], [11.322, 12.491, 11.796], [2.89, 2.037, 7.522], [7.491, 11.558, 12.307], [13.742, 1.382, 2.215], [0.498, 8.978, 3.624], [0.731, 12.89, 5.61], [5.122, 5.27, 5.719], [11.561, 4.795, 4.256], [11.408, 4.169, 13.44], [13.336, 10.094, 13.461], [7.241, 11.067, 2.802], [9.758, 0.878, 0.733], [1.394, 2.571, 12.341], [7.155, 8.225, 12.579], [9.585, 5.605, 7.742], [0.191, 9.579, 6.827], [11.482, 8.487, 6.651], [11.016, 12.5, 4.087], [10.83, 12.233, 1.237], [3.494, 12.389, 5.391], [5.795, 5.723, 10.138], [4.095, 1.886, 3.444], [8.798, 6.388, 11.014], [1.736, 5.086, 2.283], [11.114, 12.756, 7.704], [3.228, 8.541, 11.914], [4.986, 4.168, 13.513], [1.292, 5.172, 5.054], [3.073, 4.915, 9.791], [3.551, 8.016, 4.211], [7.232, 0.523, 12.148], [0.932, 8.103, 0.959], [8.273, 9.455, 8.933], [12.537, 1.994, 6.402], [8.914, 3.872, 12.219], [12.852, 4.747, 10.592], [0.883, 13.785, 9.452], [6.474, 13.574, 8.28], [7.931, 8.303, 4.976], [6.385, 3.054, 9.18], [1.877, 12.535, 13.35], [9.043, 13.429, 9.642], [8.741, 2.094, 5.852]]}}, "run_times": ["a learned potential's quench at 0.5 K/ps in LAMMPS, 4 melts to a run, 4 runs (400 atoms): 4,987 to 5,058 s each on 4 vCPUs (AMD EPYC).", "a learned potential's quench of 6 small cells in LAMMPS (82 atoms): 274 s on 4 vCPUs (AMD EPYC).", "r²SCAN-D3 relaxation, 6 runs (77 to 83 atoms): 128 to 1,334 s each on 16 vCPUs (AMD EPYC, Intel Xeon).", "r²SCAN-D3 single point, 6 runs (77 to 83 atoms): 9 to 28 s each on 16 vCPUs (AMD EPYC, Intel Xeon).", "HSE06 single point, 6 runs (77 to 83 atoms): 30 to 166 s each on 16 vCPUs (AMD EPYC, Intel Xeon)."]}